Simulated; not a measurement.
{"formula": "K2InCl3", "space_group": "Pmmn", "property": "spin–orbit splittings at the band edges", "method": {"name": "r²SCAN with spin–orbit coupling", "program": "dft", "known_error": "In our tests on 11 semiconductors with no atom heavier than tellurium, r²SCAN's split-off energies were typically 5% under the measured ones (in Carrier and Wei, arXiv:cond-mat/0403409), while its gaps are usually too narrow, and its spin splittings have had only one test against measurement (Sakano et al., arXiv:1205.3005)."}, "notes": ["The bands, and so the gap, were made self-consistent with spin–orbit coupling, with no atom moved.", "The crystal has an inversion, which with time reversal keeps every level twofold, so no band's spins are split.", "Coordinates of k are in the reciprocal axes of the conventional cell.", "The remaining notes are on the crystal's structure and ground state.", "The gap of a halide in r²SCAN+rVV10 is typically 25 to 35% too narrow, by our tests."], "caution": "The crystal's structure or ground state is in some doubt; see the notes after the results.", "values": {"r²SCAN_gap_without_the_coupling_eV": 3.36, "r²SCAN_gap_with_the_coupling_eV": 3.33, "valence_top_at": "near k = (0.38, 0, 0.5)", "conduction_bottom_at": "near k = (0.47, 0.02, 0.5)", "valence_spin_splitting_meV": 0, "valence_spin_splitting_coefficient_α_eV_Å": 0, "conduction_spin_splitting_meV": 0, "conduction_spin_splitting_coefficient_α_eV_Å": 0}, "structure": {"origin_choice": 2, "cell": {"a": 4.375, "b": 13.18, "c": 6.315}, "sites": [["K", "4e", 0.25, 0.5876, 0.243], ["In", "2a", 0.25, 0.25, 0.2972], ["Cl", "2a", 0.25, 0.25, 0.8648], ["Cl", "4e", 0.25, 0.5779, 0.747]], "relaxed_in": "r²SCAN+rVV10", "starting_structure": "a calculated one from the Alexandria database"}, "ground_state": {"method": "r²SCAN+rVV10", "program": "dft", "energy_above_hull_meV_per_atom": 48, "magnetic_order": "none"}, "notes_on_the_results": {"notes": ["Without the coupling, neither edge is a threefold level that lies clear of the other bands, so no split-off energy is given.", "The remaining notes are on the crystal's structure and ground state.", "The crystal's relaxation moved far from the starting structure."]}, "run_times": {"this_property": ["r²SCAN single point, 2 runs (12 atoms): 10 s (24 k-points) and 21 s (96 k-points) on 4 vCPUs (Intel Xeon).", "r²SCAN single point with band energies (12 atoms, 24 k-points, bands at 58 k-points): 12 s on 16 vCPUs (AMD EPYC).", "r²SCAN single point with band energies, 2 runs (12 atoms, 24 k-points): 14 s (bands at 17 k-points) and 28 s (bands at 35 k-points) on 4 vCPUs (Intel Xeon).", "r²SCAN+SOC single point with band energies (12 atoms, 24 k-points, with a search for the band edges over many further k-points): 9 s on 16 vCPUs (AMD EPYC).", "Together these used 10 vCPU-minutes."]}}